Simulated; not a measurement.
{"formula": "Pu2Br2F3", "space_group": "C2/m", "property": "effective masses", "method": {"name": "r²SCAN without spin–orbit coupling or phonons, as the bare bands' conductivity masses, averaged over each edge's carriers at 300 K", "program": "The DFT code and BoltzTraP2 26.3.1"}, "notes": ["A carrier's mass is the harmonic mean over directions.", "The distance to the next band is the least at one k-point, among the states within 0.1 eV of the edge.", "The moments are held in their order, which a real crystal may have lost at 300 K. Another order, even of nearly the same energy, can halve or double a heavy mass.", "Values are capped at 50 mₑ. A heavier mass is only rough, and the interpolation's noise can make it far too light.", "The magnetic cell is 4 times as large as the crystal's primitive cell. That folds the bands, so the next band can be the same one, brought from another wavevector.", "In reality an actinide's 5f bands are much changed by spin–orbit coupling and by correlation, which are left out, so the figures for any edge that is made of them are only a rough guide.", "The remaining notes are on the crystal's structure and ground state.", "A partly filled 5f shell has several states in r²SCAN, and a calculation can end in one that is up to 0.1 eV per atom above the lowest, with another gap and another ranking of the magnetic orders.", "r²SCAN puts the filled 5f levels of plutonium too high and the empty ones too low, so the real gap may be much wider than r²SCAN's, as it was by 1.5 to 2 eV in our tests of three dioxides.", "r²SCAN can choose the wrong magnetic order, or give one to a crystal that really has none."], "caution": "Some of these results are doubtful; see the notes after them.", "structure": {"cell": {"a": 10.976, "b": 3.949, "c": 7.223, "beta": 116.65}, "sites": [["Pu", "4i", 0.3507, 0, 0.7751], ["Br", "4i", 0.3684, 0, 0.2191], ["F", "2a", 0, 0, 0], ["F", "4i", 0.1645, 0, 0.4263]], "relaxed_in": "r²SCAN", "starting_structure": "a calculated one from the Alexandria database"}, "values": {"electron_mass_mₑ": 29, "electron_masses_by_direction_mₑ": {"at 7° from c": 12, "at 7° from the normal to the bc plane": "over 50", "along b": "over 50"}, "electron_density_of_states_mass_mₑ": 20, "effective_density_of_conduction_states_at_300_K_per_cm3": 2.3e+21, "distance_to_the_next_conduction_band_of_its_spin_eV": 0.0, "hole_mass_mₑ": 17, "hole_masses_by_direction_mₑ": {"along a": 6.7, "along b": 44, "normal to the ab plane": "over 50"}, "hole_density_of_states_mass_mₑ": 16, "effective_density_of_valence_states_at_300_K_per_cm3": 1.6e+21, "distance_to_the_next_valence_band_of_its_spin_eV": 0.0}, "ground_state": {"method": "r²SCAN", "program": "dft", "energy_above_hull_meV_per_atom": 35, "magnetic_order": "antiferromagnetic"}, "notes_on_the_results": {"notes": ["Electrons: 11.9 mₑ at 7° from c, 60 at 7° from the normal to the bc plane and 1000 along b, with a harmonic mean of 29.4. Their density-of-states mass, with all bands and valleys, is 20.5 mₑ. At the edge's own wavevector, the next band of its spin lies 0.02 eV higher. Among the states within 0.1 eV of the edge, that vertical distance falls to zero.", "Holes: 6.66 mₑ along a, 44.2 along b and 870 normal to the ab plane, with a harmonic mean of 17.2. Their density-of-states mass, with all bands and valleys, is 16.1 mₑ. At the edge's own wavevector, the next band of its spin lies 0.03 eV lower. Among the states within 0.1 eV of the edge, that vertical distance falls to zero.", "The gap of these bands, 0.48 eV, is well under HSE06's, 1.54, so their edges may be other states than the real ones, or have other shapes.", "The remaining notes are on the crystal's structure and ground state.", "The ground state's moments on plutonium are the spins alone, without the orbital moments that spin–orbit coupling brings. The real moments on plutonium, and their order, may be quite different, or they may vanish.", "The ground state's band edges weren't searched for again with spin–orbit coupling, so its gap with that may be too wide."], "on_the_method": {"known_error": "We have no test on magnets or on bands as narrow as its electrons' and holes', whose masses depend strongly on the functional, and whose real carriers often hop as small polarons."}}, "run_times": {"this_property": ["r²SCAN single point with band energies, 6 runs (28 atoms, 72 k-points, spin-polarised): from 66 s (bands at 2 k-points) to 7.1 min (bands at 320 k-points) on 16 vCPUs, summing to 23 min.", "BoltzTraP2, band interpolation and Boltzmann transport (28 atoms, 32 bands, 282 irreducible k-points): 6 s on 4 vCPUs (AMD EPYC).", "Together these used 6.2 vCPU-hours."]}}